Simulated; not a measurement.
{"formula": "Pd8SiAs2", "space_group": "C2/m", "property": "optical response and colour of a metal", "method": {"name": "r²SCAN", "program": "dft", "known_error": "In our tests on 21 metals, its reflectance near 633 nm missed the measured one by 4 percentage points in the median, but by 19 to 28 in copper, TiN and AuAl₂, and in an earlier test by 38 in VN."}, "notes": ["The spectrum is that of independent particles, without local fields or spin–orbit coupling. The free electrons' damping isn't calculated, but taken as 0.1 eV. The transitions between bands are smeared by 0.1 eV, and their lifetimes, which would smooth peaks and dips, are left out.", "A reflectance is a flat surface's at normal incidence, and the colour is that of its mirror reflection in daylight. They and ε are means over polarisations. The film is free-standing and has that mean ε, and the sunlight is AM1.5G. The sphere is far smaller than the wavelength, and a value for a range is a mean over photon energy.", "The lowest plasmon is taken as the first energy at which ε₁ rises through zero with an ε₂ under 2, or under 5 if that zero is sharp. The strongest peak of energy loss can lie far higher. Over 8 eV ε₁ often grazes zero, so the plasmon can be many eV wide, and another zero could have counted. Its energy hasn't been tested against measurement."], "values": {"unscreened_plasma_energy_of_free_electrons_eV": 4.27, "least_unscreened_plasma_energy_over_polarisations_eV": 3.39, "polarisation_of_plasmon_and_onset": "in the direction in which the crystal conducts best", "lowest_plasmon_eV": 16.04, "interband_onset_eV": null, "reflectance_percent": {"450 nm": 49, "550 nm": 55, "633 nm": 58, "650 nm": 58}, "permittivity_at_633_nm": {"ε1": -4.0, "ε2": 20}, "interband_ε2": {"0.5 eV": 46, "0.75 eV": 33, "1 eV": 34, "1.25 eV": 29, "1.5 eV": 24, "2 eV": 19, "3 eV": 11, "5 eV": 7.2}, "plasmonic_quality_−ε1/ε2_at_633_nm": 0.2, "colour_CIELAB": {"L*": 79, "a*": 1, "b*": 6, "C*": 6}, "sunlight_absorbed_by_an_opaque_piece_percent": 41, "daylight_through_a_10_nm_film_percent": 27, "width_of_hyperbolic_range_eV": 0.0, "absorption_of_a_small_sphere_in_water_um2_per_um3": {"400 to 700 nm": 18, "700 to 1350 nm": 5.2}, "mean_interband_ε2_from_800_to_2500_nm": 32}, "structure": {"cell": {"a": 14.4, "b": 4.105, "c": 6.012, "beta": 111.39}, "sites": [["Pd", "4i", 0.0881, 0, 0.441], ["Pd", "4i", 0.1691, 0, 0.9618], ["Pd", "4i", 0.3047, 0, 0.6986], ["Pd", "4i", 0.4698, 0, 0.1916], ["Si", "2a", 0, 0, 0], ["As", "4i", 0.3251, 0, 0.3158]], "relaxed_in": "r²SCAN", "starting_structure": "a calculated one from the Alexandria database"}, "ground_state": {"method": "r²SCAN", "program": "dft", "energy_above_hull_meV_per_atom": 21, "magnetic_order": "none"}, "notes_on_the_results": {"notes": ["The free electrons' plasma energy is 4.27 eV (4.8 along b, 4.5 at 5° from c and 3.4 nearly perpendicular to the bc plane). The plasmon is given for light polarised in the direction in which the crystal conducts best. That polarisation's ε₁ first rises through zero at 3.29 eV, but with an ε₂ of 9.5 that is too damped to count as a plasmon. The lowest zero that is sharp, or has little loss, is the plasmon at 16.04 eV.", "For light polarised in the direction in which the crystal conducts best, the ε₂ of the transitions between bands is already over 1 at 0.3 eV, the lowest energy that is looked at, so no onset is given. A clear window, in which it stays under 1 just above the plasmon, is looked for only where the plasmon lies under 5 eV.", "At 633 nm, depending on the polarisation, the reflectance runs from 56 to 62%, a contrast of 7 points by the unrounded values.", "The absorption of a small sphere of it in water has no strong, clear peak between 0.5 and 5 eV, but rises to 62 μm² per μm³ by 5 eV. The sphere's plasmon needs ε₁ near −3.5 and a small ε₂.", "From 0.92 eV to 1.90 eV, ε₁ is negative for one polarisation and positive for another, and that is the widest of several such stretches. But to count as hyperbolic it has to be larger in size than ε₂ in both, and no such range is 0.05 eV wide. Within that stretch it comes nearest at 1.11 eV, where ε is −9.2 + 32i along b and 5.0 + 28i at 33° from a."]}, "run_times": {"this_property": ["r²SCAN single point with independent-particle optics (11 atoms, 384 k-points, 181 bands, k·p interpolation between the k-points): 89 s on 16 vCPUs (AMD EPYC)."]}}